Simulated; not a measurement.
{"formula": "RbSnF3", "space_group": "P2_1/c", "property": "Bader charges", "method": {"name": "r²SCAN, with Bader's analysis of the density", "program": "our DFT code", "known_error": "In our tests on over 100 crystals, our DFT code's and VASP's mean charges of an element differed by 0.01 e in the median, and by about 0.3 e at most, in perchlorates, where our DFT code's match a calculation with all the electrons."}, "notes": ["A Bader charge is not an oxidation state: in a salt it's usually smaller, and in an alloy it also counts how the atoms share the space.", "Our own script averages the atoms' charges, and gives any maximum of the density on a bond between two like atoms of a non-metal or metalloid to those atoms.", "The values leave out spin–orbit coupling.", "The remaining notes are on the crystal's structure and ground state.", "The gap of a halide in r²SCAN is typically 25 to 35% too narrow, by our tests."], "values": {"mean_charges_e": {"Rb": 0.91, "Sn": 1.52, "F": -0.81}, "mean_basin_volumes_Å3": {"Rb": 25.4, "Sn": 28.1, "F": 16.3}}, "structure": {"cell": {"a": 8.167, "b": 13.657, "c": 14.842, "beta": 97.84}, "sites": [["Rb", "4e", 0.0006, 0.2329, 0.2499], ["Rb", "4e", 0.0729, 0.0124, 0.6294], ["Rb", "4e", 0.4375, 0.0204, 0.369], ["Rb", "4e", 0.4924, 0.7382, 0.7465], ["Sn", "4e", 0.1772, 0.5147, 0.6373], ["Sn", "4e", 0.2379, 0.2527, -0.0006], ["Sn", "4e", 0.268, 0.7288, 0.9846], ["Sn", "4e", 0.3215, 0.5019, 0.3665], ["F", "4e", 0.018, 0.2033, 0.5594], ["F", "4e", 0.0564, 0.5455, 0.3231], ["F", "4e", 0.1638, 0.1389, 0.409], ["F", "4e", 0.1776, 0.5851, 0.7605], ["F", "4e", 0.1964, 0.7487, 0.108], ["F", "4e", 0.2364, 0.1182, 0.7915], ["F", "4e", 0.2617, 0.5805, 1.0004], ["F", "4e", 0.2633, 0.1118, 0.2029], ["F", "4e", 0.3283, 0.5823, 0.2502], ["F", "4e", 0.3509, 0.1477, 0.5899], ["F", "4e", 0.4448, 0.5526, 0.6765], ["F", "4e", 0.4864, 0.2146, 0.4363]], "relaxed_in": "r²SCAN", "starting_structure": "a measured one from the Crystallography Open Database"}, "ground_state": {"method": "r²SCAN", "program": "our DFT code", "energy_above_hull_meV_per_atom": 0, "magnetic_order": "none"}, "run_times": {"this_property": ["Our DFT code, r²SCAN single point with Bader charges (80 atoms, 36 k-points): 2.9 min on 16 vCPUs (Intel Xeon)."]}}